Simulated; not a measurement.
{"formula": "Tl2CaNiF6", "space_group": "Fm-3m", "property": "altermagnetism and spin splitting", "method": {"name": "r²SCAN+U (U = 2.4 eV on Ni)", "program": "dft", "known_error": "Its classing of a given order agreed with a second analysis for all 137 antiferromagnets in our tests, so it is as sure as the calculated order and structure."}, "notes": ["These values belong to the calculated collinear order, which may well not be the real one, and another order would have others.", "In the calculated order, spins are opposed in half of the Ni–Ni pairs at 6.02 Å and in all at 8.51 Å. The real crystal's pattern can be another.", "The values leave out spin–orbit coupling.", "The remaining notes are on the crystal's structure and ground state.", "In our tests on five chlorides and bromides, the gap in r²SCAN with a U was up to 1.5 eV too narrow. We have tested no fluoride, whose gap may be several eV too narrow.", "With spin–orbit coupling a gap in r²SCAN+U is usually too narrow, so it needn't be nearer the real one than the gap without.", "r²SCAN+U can choose the wrong magnetic order, or give one to a crystal that really has none."], "caution": "The crystal's structure or ground state is in some doubt; see the notes after the results.", "values": {"is_altermagnet": false, "largest_spin_moment_within_a_sphere_μB": 1.76}, "structure": {"cell": {"a": 8.509}, "sites": [["Tl", "8c", 0.25, 0.25, 0.25], ["Ca", "4a", 0, 0, 0], ["Ni", "4b", 0.5, 0.5, 0.5], ["F", "24e", 0.2629, 0, 0]], "relaxed_in": "r²SCAN+U (U = 2.4 eV on Ni)", "starting_structure": "a calculated one from the Alexandria database"}, "ground_state": {"method": "r²SCAN+U", "program": "dft", "energy_above_hull_meV_per_atom": 13, "magnetic_order": "antiferromagnetic", "kind_of_order_is_decided_in_this_method": false}, "notes_on_the_results": {"notes": ["It isn't an altermagnet, since a translation takes one spin's atoms to the other's, which makes the two spins' bands the same at every k-point. None of the orders that were searched is one.", "The remaining notes are on the crystal's structure and ground state.", "The magnetic order is undecided, since the lowest states are too close to rank with confidence.", "The gap depends on the order: in r²SCAN+U and on the same k-points, another state, with a net moment of 2.0 μB per formula unit, has a gap that is 0.12 eV narrower."]}}